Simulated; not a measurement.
{"formula": "W2CoP3", "space_group": "C2/m", "property": "relaxed structure and formation energy", "method": {"name": "r²SCAN", "program": "our DFT code", "known_error": "On magnetic metals in our tests, it missed measured formation enthalpies by 0.08 eV per atom and volumes by 2% on average. Its competing phases and elements may have used any of our builds. Put on one zero, their energies agreed within 0.13 meV per atom in nine of ten, but about one magnetic run in fifty ended in another state."}, "notes": ["A learned potential took the relaxation's first steps, and DFT finished it. No distortion of lower symmetry was looked for, except any that an order of spins or orbitals brings, so the crystal may be unstable against one.", "The values with spin–orbit coupling rest on a further run, with no atom moved and the spins started along c. All the others leave it out. In our tests on six compounds, our DFT code and VASP differed by 0.01 eV per atom on average in the coupling's effect on the formation energy.", "The hull is built from a list of measured and predicted phases of these elements, in the same method. Most of those were relaxed by a learned potential and then loosely by DFT, which in a few left the potential's cell as it was.", "In our tests the cohesive energies of 22 transition metals missed by 0.4 eV per atom on average, and a compound carries its elements' errors in proportion.", "The states at the Fermi level are averaged over about 0.1 eV.", "A label such as W1 counts that element's sites, in the structure's order.", "The formation energy is relative to bcc W, ferromagnetic fcc Co (lower in r²SCAN than its usual form) and black P (measured enthalpies usually start from red P or else from white P, which lies higher).", "Our list of phases has no other structure of this formula, so none was compared.", "r²SCAN puts the magnetic metals Cr, Fe and Co too low in energy beside many of their compounds, so one that has been made can seem unstable, most of all where that element is among its competing phases. In our tests, the formation energies of CoSb, Co₂P, Zr₂Co, HfCo₂, FeGe, FeSi and Cr₃Si lay about 0.1 to 0.2 eV per atom above measured ones, but those of Pt's alloys with Cr or Fe (CrPt₃, FePt, FePt₃ and Fe₃Pt) lay about as far below.", "r²SCAN can give a metal moments that are too large, or that the real one lacks, and can choose the wrong order."], "values": {"formation_energy_eV_per_atom": -0.396, "energy_above_hull_meV_per_atom": 79, "cohesive_energy_eV_per_atom": 5.53, "band_gap_eV": 0.0, "states_at_fermi_level_per_eV_per_atom": 0.42, "unenhanced_sommerfeld_coefficient_mJ_per_K2_per_mol_of_atoms": 1.0, "density_g_per_cm3": 10.35, "volume_Å3_per_atom": 13.89, "magnetic_order": "antiferromagnetic", "kind_of_order_is_decided_in_this_method": true, "net_moment_μB_per_formula_unit": 0.0, "formation_energy_with_spin_orbit_eV_per_atom": -0.38, "band_gap_with_spin_orbit_eV": 0.0, "states_at_fermi_level_with_spin_orbit_per_eV_per_atom": 0.42, "dimensions_of_bonding": 3, "is_polar": false, "nearest_neighbours_Å": {"Co–P": 2.23, "W–P": 2.41}, "neighbours": {"W1 and W2": "6 P at 2.41 to 2.60 Å, 1 Co at 2.64 to 2.74 Å and 5 W at 2.89 to 3.28 Å [WP₆ octahedron, angles 72 to 108°]", "Co1": "6 P (4 at 2.23 and 2 at 2.57 Å) and 2 W at 2.64 Å [CoP₆ octahedron, uneven bonds, angles 81 to 99°]", "Co2": "6 P (2 at 2.26 and 4 at 2.32 Å) and 2 W at 2.74 Å [CoP₆ octahedron, angles 82 to 98°]", "P1": "3 Co (2 at 2.32 and 1 at 2.57 Å) and 3 W (2 at 2.56 and 1 at 2.60 Å)", "P2": "1 Co at 2.26 Å and 5 W (1 at 2.41, 2 at 2.48 and 2 at 2.49 Å)", "P3": "2 Co at 2.23 Å and 4 W (1 at 2.43, 2 at 2.47 and 1 at 2.48 Å)"}, "shortest_distances_of_other_pairs_Å": {"Co–Co": 3.28}, "lowest_mixture_of_other_formulas": [{"formula": "WCoP2", "space_group": "P6_3/mmc", "share_of_atoms": 0.667, "formation_energy_eV_per_atom": -0.499, "structure_is_from": "OQMD"}, {"formula": "WP", "space_group": "P-6m2", "share_of_atoms": 0.333, "formation_energy_eV_per_atom": -0.426, "structure_is_by_analogy": true}], "energy_above_that_mixture_meV_per_atom": 79}, "structure": {"cell": {"a": 12.488, "b": 3.276, "c": 8.385, "beta": 103.66}, "sites": [["W", "4i", 0.1769, 0, 0.8794], ["W", "4i", 0.3181, 0, 0.6289], ["Co", "2a", 0, 0, 0], ["Co", "2d", 0, 0.5, 0.5], ["P", "4i", 0.0201, 0, 0.3125], ["P", "4i", 0.3255, 0, 0.3446], ["P", "4i", 0.3765, 0, 0.9327]], "relaxed_in": "r²SCAN", "before_relaxation": {"source": "a calculated one from the Alexandria database", "space_group": "C2/m", "cell": {"a": 12.563, "b": 3.264, "c": 8.415, "beta": 103.25}, "sites": [["W", "4i", 0.1774, 0, 0.8784], ["W", "4i", 0.3184, 0, 0.6298], ["Co", "2a", 0, 0, 0], ["Co", "2d", 0, 0.5, 0.5], ["P", "4i", 0.0203, 0, 0.3053], ["P", "4i", 0.3269, 0, 0.3455], ["P", "4i", 0.3771, 0, 0.9311]]}}, "notes_on_the_results": {"notes": ["Through its 6 P, each W shares faces with 1 W and 1 Co, edges with 4 W and 2 Co, and corners with 8 W (W–P–W 127 to 139°) and 4 Co. Through its 6 P, each Co shares faces with 2 W, edges with 4 W and 2 Co, and corners with 8 W and 4 Co (Co–P–Co 134°)."]}, "run_times": {"relaxation_and_ground_state": ["The learned potential PET-OMat, first guess at the structure, which DFT may not use (12 atoms): 8 s on 4 vCPUs (AMD EPYC).", "Our DFT code, r²SCAN single point, 2 runs (12 atoms): 11 s (225 k-points, light settings) and 13 s (60 k-points, spin-polarised) on 4 vCPUs (AMD EPYC).", "Our DFT code, r²SCAN single point, 15 runs (spin-polarised): from 9 s (12 atoms, 240 k-points, light settings) to 69 s (24 atoms, 288 k-points) on 16 vCPUs, summing to 6.6 min.", "Our DFT code, r²SCAN relaxation, 3 runs (spin-polarised): from 39 s (12 atoms, 240 k-points, 11 steps) to 1.7 min (24 atoms, 120 k-points, 7 steps) on 16 vCPUs (AMD EPYC), summing to 3.0 min.", "Our DFT code, r²SCAN single point with band energies (24 atoms, 288 k-points, bands at 384 k-points, spin-polarised): 2.3 min on 16 vCPUs (AMD EPYC).", "Our DFT code, r²SCAN single point with density of states (24 atoms, 60 k-points, 480-point k-mesh for the density of states, spin-polarised): 52 s on 16 vCPUs (AMD EPYC).", "Our DFT code, r²SCAN+SOC single point with density of states (24 atoms, 60 k-points, 480-point k-mesh for the density of states): 3.2 min on 16 vCPUs (AMD EPYC).", "Together these used 4.3 vCPU-hours."]}}